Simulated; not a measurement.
{"formula": "Zr6Co5Ru", "space_group": "Cmmm", "property": "Mössbauer parameters", "of": {"nucleus": "99Ru"}, "method": {"name": "r²SCAN", "program": "dft", "known_error": "In our tests its isomer shifts missed 11 measured ones by 0.06 mm/s on average, of a range of 1.9."}, "notes": ["The parameters are for atoms at rest. Velocities are for the γ ray of 89.4 keV. The coupling is eQVzz, for the excited level's tabulated quadrupole moment Q of +231 mb (Stone, IAEA, INDC(NDS)-0833, 2021).", "The hyperfine field rests on the calculated magnetic order, leaves out its orbital and dipolar parts, which can be as large, and isn't given as a value. In our tests on two oxides, with parallel spins, it was 0.9 and 2.9 times the measured one.", "The isomer shift is against Ru metal, from the density at the nucleus by a straight line that is fitted to the measured shifts of 11 sites. Four of those are complex ions, which we calculated in salts of our own choice. We haven't compared this nucleus's calculated couplings with measured ones.", "The gradients are those of the magnetic state, whose order, uneven filling of the orbitals or slight distortion can give a site a gradient or an asymmetry that the structure's symmetry forbids.", "The remaining notes are on the crystal's structure and ground state.", "r²SCAN puts the magnetic metals Cr, Fe and Co too low in energy beside many of their compounds, so one that has been made can seem unstable, most of all where that element is among its competing phases.", "r²SCAN can give a metal moments that are too large, or that the real one lacks, and can choose the wrong order."], "structure": {"cell": {"a": 4.554, "b": 13.683, "c": 6.425}, "sites": [["Zr", "4k", 0, 0, 0.248], ["Zr", "8n", 0, 0.3325, 0.2491], ["Co", "2b", 0.5, 0, 0], ["Co", "4i", 0, 0.1656, 0], ["Co", "4j", 0, 0.1671, 0.5], ["Ru", "2c", 0.5, 0, 0.5]], "relaxed_in": "r²SCAN", "starting_structure": "a calculated one from the Alexandria database"}, "values": {"sites": {"Ru": {"isomer_shift_mm_per_s": 0.19, "quadrupole_coupling_mm_per_s": -0.08, "Vzz_1e21_V_per_m2": -1.06, "asymmetry": 0.0, "Vzz_axis": "along b", "contact_hyperfine_field_T": null}}}, "ground_state": {"method": "r²SCAN", "program": "dft", "energy_above_hull_meV_per_atom": 7, "magnetic_order": "ferromagnetic"}, "notes_on_the_results": {"notes": ["At Ru the calculation gives a contact hyperfine field of +27.5 T, counted as positive along the crystal's net spin moment.", "By Löwdin's projections, Ru's d orbitals hold 7.44 electrons, and dxy + dx²−y² − (dxz + dyz)/2 − dz² is 0.00, with z along the axis of Vzz. These counts move charge from anions to cations, so they compare only between sites with like neighbours, and to about 0.03 electron. A positive imbalance makes Vzz more positive, but uneven p orbitals, which aren't counted, often outweigh it."]}, "run_times": {"this_property": ["r²SCAN single point with electric field gradients, 2 runs (12 atoms, spin-polarised): 48 s (432 k-points) and 2.2 min (960 k-points) on 16 vCPUs.", "r²SCAN single point (12 atoms, 432 k-points, spin-polarised): 70 s on 16 vCPUs (Intel Xeon).", "Together these used 67 vCPU-minutes."]}}